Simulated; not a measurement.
{"title": "Diffusion of Mg through CoSi₂, by Si vacancies", "series": ["Guests in CoSi₂, on the Si site", "Mg in silicides, on a non-metal's site"], "method": "Plane-wave PAW DFT in our DFT code, in a neutral periodic cell of the ideal crystal, of fixed size, at 0 K, with no zero-point energy or spin–orbit coupling. The learned potential PET-OMat-S 1.0 proposed starting structures, and gives none of the values. r²SCAN relaxed them with quicker settings: a 2×2×2 k-mesh, a smearing of 0.2 eV, coarser grids, larger cores for a host's late metals, and plane waves that fade out around 390 eV. r²SCAN's energies are single points at those structures, on a 5×5×5 mesh (interpolated from a coarser one) with that cutoff at 510 eV and a search for lower electronic and magnetic states, and are extrapolated from a smearing of 0.1 eV to none. PBEsol, RPBE and optB86b-vdW gave single points on the coarse mesh, with spin only where r²SCAN has moments and with those structures stretched to each one's own lattice, and take r²SCAN's correction for the mesh.", "search": "The potential found 17 forms and tried 81 paths between them. r²SCAN then made 23 relaxations, screened the saddles that could matter by single points, and made 20 climbing-image elastic bands, from bent starts. No saddle's vibrations were calculated. The search allows one vacancy, within 4.8 Å of the guest, and at most one host atom on a wrong site, so it leaves out clusters of vacancies. This is diffusion through the perfect lattice, while in a real film grain boundaries are often much faster.", "definitions": "The migration barrier is the highest saddle of the lowest path found on which the guest can travel without end, over the defect's lowest form. The pair has to travel as a whole, so the vacancy must also get round the guest, or leave it and come back. A binding energy is positive where the two attract. The activation energies are the highest saddle over the lone guest on its site, with and without the cost of making the vacancy, and hold at low temperature while few guests are paired. But where a vacancy costs less than the binding energy, most guests on these sites are paired in equilibrium, so the one with equilibrium vacancies counts from the pair, and equals the migration barrier. Clusters aren't allowed for. A guest that prefers another sort of site has to pay that difference too. A removed host atom goes to a reservoir at either of two limits. Each is where the host meets that pure element (hexagonal close-packed Co; diamond-cubic Si) or, if that comes first, where the other element's vacancies cost nothing. Each method has its own limits, which are named as in r²SCAN. These are outer bounds, which ignore antisites, the host's other compounds and any that the guest would form. A relaxation volume is by how much the defect would swell a free crystal, and directions are on the conventional cell's three axes.", "known_errors": "Against measurements, the main method's activation energies with equilibrium vacancies, taken at a pure element's chemical potential or midway between the two and not at these records' narrower limits, were 51% off on average (2.25 eV, and at worst 101% too high, for Mo in MoSi₂) for 10 cases in TiC, ZrC, NbC, NiAl, MoSi₂, TiSi₂, CoSi₂ and TiN, and 9 were too high. That misses our mark for the values. The other functionals erred alike. The cell's size and the search's limits explain a part. The rest, which wasn't tested, is probably that real samples are off stoichiometry, and diffuse by clusters of defects or along boundaries. So diffusion in a real film may be many decades faster. The barrier wasn't checked apart from the other terms. In tests, a final mesh 1.6 times as dense moved 9 barriers by 0.01 eV on average (0.4% of their size, and 0.03 eV at most), and 21 vacancies' formation energies by 0.03 eV on average (1.4% of their size, and 0.13 eV at most). Cells of twice the size moved 14 barriers by 0.09 eV on average (3.0% of their size, and 0.39 eV at most), and 12 vacancies' formation energies by 0.07 eV on average (2.3% of their size, and 0.29 eV at most). VASP in our DFT code's place moved 7 barriers by 0.01 eV on average (0.3% of their size, and 0.02 eV at most), and 4 vacancies' formation energies by 0.01 eV on average (0.3% of their size, and 0.02 eV at most). The search can miss a lower path or form. Of 53 routes that a test searched again, twice as hard and with other potentials, 4 ended with a saddle or a resting form over 0.1 eV lower, and 2 with one that much higher, by up to 23% of the barrier. Binding energies are less sure in proportion. The denser mesh moved 7 of them by 0.03 eV on average (9% of their size, and 0.06 eV at most), and the larger cells moved 10 by 0.04 eV (10%, and 0.14 eV at most).", "doubts": ["Some of these results are doubtful; see the notes after them."], "host": {"name": "CoSi₂", "structure": "fluorite", "space_group": "Fm-3m (225)", "r²SCAN lattice constants, Å": [5.316, 5.316, 5.316], "r²SCAN bulk modulus, GPa": 197, "supercell": "192 sites, at least 15.04 Å from their images", "formation energy, eV per atom": {"PBEsol": -0.58, "optB86b-vdW": -0.45}, "r²SCAN mean Bader charges, e": {"Co": -1.16, "Si": 0.58}, "r²SCAN chemical potentials, in eV from the pure elements'": {"Co-rich": {"Co": 0.0}, "Si-rich": {"Co": -1.23, "Si": 0.0}}}, "values": {"migration barrier, eV": {"r²SCAN": 2.01, "PBEsol": 1.93, "RPBE": 1.66, "optB86b-vdW": 1.65}, "vacancy's formation energy, eV": {"against pure Si": {"r²SCAN": 2.34, "PBEsol": 2.58, "RPBE": 2.0, "optB86b-vdW": 2.21}, "Co-rich": {"r²SCAN": 1.73, "PBEsol": 1.71, "RPBE": 1.38, "optB86b-vdW": 1.54}, "Si-rich": {"r²SCAN": 2.34, "PBEsol": 2.58, "RPBE": 2.0, "optB86b-vdW": 2.21}}, "activation energy with equilibrium vacancies, eV": {"Co-rich": {"PBEsol": 3.17, "RPBE": 2.76, "optB86b-vdW": 2.97}, "Si-rich": {"PBEsol": 4.04, "RPBE": 3.38, "optB86b-vdW": 3.64}}, "binding energy of the lowest pair, eV": {"PBEsol": 0.47, "RPBE": 0.28, "optB86b-vdW": 0.23}, "activation energy at a fixed concentration of vacancies, eV": {"PBEsol": 1.46, "RPBE": 1.38, "optB86b-vdW": 1.42}, "r²SCAN binding energy of a pair 4.6 Å apart, partly with the quicker settings, eV": 0.19, "the path's highest hop that moves the guest": {"in which": "the guest moves 2.31 Å", "its top over the lowest pair, eV": {"PBEsol": 0.61, "RPBE": 0.45}}, "directions": "That barrier is for travel in all three dimensions."}, "rates": {"about": "Each is log₁₀ of a rate in s⁻¹, as ν exp(−E/kT) with that functional's energy. ν is 6 THz, the frequency in a sine-shaped well of the limiting hop's r²SCAN height, length and mass. That leaves out the entropy and the number of equivalent hops, which can add two or more decades, and an error of 0.1 eV is 0.75 decades at 400 °C.", "one pair's passages over the highest saddle": {"100 °C": {"r²SCAN": -14.3, "PBEsol": -13.3, "RPBE": -9.7, "optB86b-vdW": -9.5}, "400 °C": {"r²SCAN": -2.2, "PBEsol": -1.7, "RPBE": 0.3, "optB86b-vdW": 0.4}, "800 °C": {"r²SCAN": 3.4, "PBEsol": 3.7, "RPBE": 5.0, "optB86b-vdW": 5.0}}}, "the lowest form, in r²SCAN": {"form": "The guest lies off the sites, 1.37 Å from the nearest. Empty or shared sites: Co (1.4 Å from the guest), Si (1.5 Å from the guest), Si (1.5 Å from the guest). An atom of Co (2.4 Å from the guest) lies off the sites, 2.29 Å from an atom of Si.", "guest's nearest atoms' distances, Å": {"Co": [2.45, 2.46, 2.92, 2.92], "Si": [2.61, 2.61, 2.95, 2.95, 3.18, 3.18]}, "guest's Bader charge, e": 1.58, "guest's Bader volume, Å³": 5.9, "guest's moment, μB": 0.0, "relaxation volume, Å³": -2.0, "atoms around the guest (x y z from it, Å)": "Co 2.09 1.28 0.00; Co 2.00 -1.43 0.00; Si -2.19 -0.19 -1.41; Si -2.19 -0.18 1.40; Co -0.60 -1.36 2.51; Co -0.60 -1.36 -2.52; Si 0.64 2.54 -1.36; Si 0.64 2.54 1.36; Si 0.66 -2.83 -1.30; Si 0.66 -2.83 1.29; Co 1.91 1.09 -2.54; Co 1.91 1.10 2.54; Si -2.04 2.48 -1.30; Si -2.04 2.48 1.31"}, "the highest saddle, in r²SCAN": {"on a hop in which": "an atom of Si moves 2.79 Å", "that atom's nearest atoms' distances, Å": {"Co": [2.12, 2.12, 2.67, 2.71], "Si": [2.7]}, "guest's nearest atoms' distances, Å": {"Co": [2.44, 2.5, 2.52, 2.52], "Si": [2.67, 2.67, 2.76, 2.78, 2.93, 2.96]}, "guest's Bader charge, e": 1.59, "guest's Bader volume, Å³": 5.5, "guest's moment, μB": 0.0, "relaxation volume, Å³": 4.0, "atoms around the guest (x y z from it, Å)": "Co 1.19 1.49 -1.53; Co 0.99 -1.65 1.60; Co -1.63 -1.27 -1.44; Co -1.61 1.44 1.29; Si -0.32 0.02 2.65; Si -0.41 -2.64 -0.03; Si -0.26 2.74 -0.09; Si -0.26 0.08 -2.76; Si -2.93 0.08 -0.07; Si 2.64 -1.31 0.30"}, "path": {"about": "Energies here are r²SCAN's with the quicker settings, over form A, which is the lowest with the final ones. These hops can be repeated without end, and each round advances the guest by 1.88 Å along [1 0 1] on average.", "forms": {"A": {"energy, eV": 0.0, "form": "The guest lies off the sites, 1.37 Å from the nearest. Empty or shared sites: Co (1.4 Å from the guest), Si (1.5 Å from the guest), Si (1.5 Å from the guest). An atom of Co (2.4 Å from the guest) lies off the sites, 2.29 Å from an atom of Si."}, "B": {"energy, eV": 0.36, "form": "The guest is on a site of Si, 0.03 Å from its centre. Empty site: Si (3.7 Å from the guest)."}, "C": {"energy, eV": 1.29, "form": "The guest is on a site of Si, 0.02 Å from its centre. Empty or shared site: Co (4.4 Å from the guest). An atom of Co (3.7 Å from the guest) stands on a site of Si."}, "D": {"energy, eV": 0.4, "form": "The guest is on a site of Si, 0.18 Å from its centre. Empty or shared sites: Co (2.1 Å from the guest), Si (3.6 Å from the guest). An atom of Co (2.6 Å from the guest) lies off the sites, 2.22 Å from an atom of Si."}, "E": {"energy, eV": 0.42, "form": "The guest is on a site of Si, 0.17 Å from its centre. Empty site: Si (2.5 Å from the guest)."}}, "hops": [{"from": "B", "to": "C", "in which": "an atom of Co moves 1.99 Å", "top, eV": 1.42}, {"from": "C", "to": "D", "in which": "an atom of Co moves 1.9 Å", "top, eV": 1.44}, {"from": "D", "to": "E", "in which": "an atom of Si moves 2.79 Å", "top, eV": 2.0}, {"from": "E", "to": "E", "in which": "the guest moves 2.31 Å", "top, eV": 0.65}, {"from": "E", "to": "D", "in which": "an atom of Si moves 2.79 Å", "top, eV": 2.0}, {"from": "D", "to": "C", "in which": "an atom of Co moves 1.9 Å", "top, eV": 1.44}, {"from": "C", "to": "B", "in which": "an atom of Co moves 1.99 Å", "top, eV": 1.42}]}, "notes_on_the_results": {"doubts": ["A host atom's hop limits the path, and atoms can take wrong sites well under its top. Cycles with two host atoms on wrong sites weren't tried, so the barrier is an upper bound.", "The host's atoms are arranged otherwise in the lowest pair than round the lone vacancy. The other methods take r²SCAN's choice for each, which may itself make their binding energies differ."]}, "run_times": ["r²SCAN relaxation of the perfect supercell, in our DFT code (192 atoms): 121 s on 16 vCPUs (AMD EPYC).", "r²SCAN single points at the full cutoff, on the fine mesh with a search for lower electronic states, and on the coarse mesh, in our DFT code, 6 runs (191 to 192 atoms): 898 to 1,225 s each on 32 vCPUs (AMD EPYC, Intel Xeon).", "single points in PBEsol, RPBE, optB86b-vdW, in our DFT code, 4 runs (191 to 192 atoms): 211 to 778 s each on 8 vCPUs (AMD EPYC).", "relaxations of a reference crystal or molecule in each functional, in our DFT code, 8 runs (2 to 8 atoms): 6 to 29 s each on 8 vCPUs (AMD EPYC).", "a search for forms and paths with the learned potential PET-OMat-S 1.0, which only proposes structures (191 atoms): 1,270 s on 8 vCPUs (Intel Xeon).", "a stretch of the search for the lowest path, which is many r²SCAN relaxations and elastic bands, in our DFT code, 6 runs (191 atoms): 2,404 to 4,825 s each on 16 vCPUs (AMD EPYC, Intel Xeon).", "a search for single sites' forms with the learned potential PET-OMat-S 1.0, which only proposes structures, 2 runs (191 to 192 atoms): 81 to 312 s each on 4 vCPUs (AMD EPYC, Intel Xeon).", "r²SCAN relaxations of one site, in our DFT code, 2 runs (191 to 192 atoms): 122 to 213 s each on 8 vCPUs (AMD EPYC)."]}